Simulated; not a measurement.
{"formula": "Cs2Zr(IO3)6", "space_group": "R-3", "property": "infrared spectrum", "method": {"name": "r²SCAN, from the harmonic vibrations at Γ and the Born charges", "program": "dft", "known_error": "In our tests of r²SCAN on 200 measured infrared and Raman lines of 41 crystals, half of the frequencies were within 1.6% and nine in ten within 7%, soft ones worst, but no intensity was compared with a measurement."}, "notes": ["By symmetry, the optical modes are 13Ag + 13Eg, seen in Raman spectra alone; and 13Au + 13Eu, seen in infrared spectra alone.", "Only a few kinds of bond are examined in naming a mode's motion, so it may also stretch others.", "The lines are at their harmonic, transverse frequencies. Stability away from Γ wasn't calculated. Intensities are areas, averaged over directions and for a mole of the formula as it's written. A relative one has the largest as 100, and is null where symmetry forbids the line. Brackets give the direction of the field that is absorbed. Only the main shares of the kinetic energy are given.", "The values leave out spin–orbit coupling.", "The remaining notes are on the crystal's structure and ground state.", "The gap in r²SCAN is typically 20 to 30% too narrow, by our tests."], "values": {"infrared_active_lines": 26, "strongest_line_cm-1": 667, "its_intensity_km_per_mol": 9414, "total_intensity_km_per_mol": 20667, "highest_polar_longitudinal_frequency_cm-1": 836, "lines": [{"frequency_cm-1": 51, "symmetry": "Eg", "relative_intensity": null, "raman_active": true, "kinetic_energy": "Cs 76%, I 15%"}, {"frequency_cm-1": 52, "symmetry": "Ag", "relative_intensity": null, "raman_active": true, "kinetic_energy": "I 64%, O 35%", "motion": "shifts IO₃ groups"}, {"frequency_cm-1": 56, "symmetry": "Au (∥ c)", "relative_intensity": 1, "raman_active": false, "kinetic_energy": "Cs 51%, O 30%"}, {"frequency_cm-1": 58, "symmetry": "Eu (⊥ c)", "relative_intensity": 2, "raman_active": false, "kinetic_energy": "Cs 45%, I 32%, O 21%"}, {"frequency_cm-1": 71, "symmetry": "Eg", "relative_intensity": null, "raman_active": true, "kinetic_energy": "I 52%, O 38%", "motion": "shifts IO₃ groups"}, {"frequency_cm-1": 80, "symmetry": "Au (∥ c)", "relative_intensity": 2, "raman_active": false, "kinetic_energy": "I 39%, O 29%, Cs 22%"}, {"frequency_cm-1": 80, "symmetry": "Ag", "relative_intensity": null, "raman_active": true, "kinetic_energy": "Cs 57%, I 36%"}, {"frequency_cm-1": 85, "symmetry": "Ag", "relative_intensity": null, "raman_active": true, "kinetic_energy": "I 51%, Cs 37%", "motion": "shifts IO₃ groups"}, {"frequency_cm-1": 85, "symmetry": "Eu (⊥ c)", "relative_intensity": 2, "raman_active": false, "kinetic_energy": "I 38%, O 30%, Cs 25%", "motion": "shifts IO₃ groups"}, {"frequency_cm-1": 92, "symmetry": "Au (∥ c)", "relative_intensity": 0, "raman_active": false, "kinetic_energy": "I 62%, O 38%", "motion": "shifts IO₃ groups"}, {"frequency_cm-1": 95, "symmetry": "Eg", "relative_intensity": null, "raman_active": true, "kinetic_energy": "I 70%, O 24%", "motion": "shifts IO₃ groups"}, {"frequency_cm-1": 98, "symmetry": "Eu (⊥ c)", "relative_intensity": 0, "raman_active": false, "kinetic_energy": "I 68%, O 21%", "motion": "shifts IO₃ groups"}, {"frequency_cm-1": 108, "symmetry": "Eg", "relative_intensity": null, "raman_active": true, "kinetic_energy": "I 53%, O 42%", "motion": "shifts IO₃ groups"}, {"frequency_cm-1": 117, "symmetry": "Au (∥ c)", "relative_intensity": 0, "raman_active": false, "kinetic_energy": "O 55%, I 39%", "motion": "turns IO₃ groups"}, {"frequency_cm-1": 119, "symmetry": "Ag", "relative_intensity": null, "raman_active": true, "kinetic_energy": "O 82%, I 17%", "motion": "turns IO₃ groups"}, {"frequency_cm-1": 125, "symmetry": "Ag", "relative_intensity": null, "raman_active": true, "kinetic_energy": "O 52%, I 43%", "motion": "shifts IO₃ groups"}, {"frequency_cm-1": 129, "symmetry": "Au (∥ c)", "relative_intensity": 1, "raman_active": false, "kinetic_energy": "O 61%, Zr 25%", "motion": "turns IO₃ groups"}, {"frequency_cm-1": 149, "symmetry": "Eu (⊥ c)", "relative_intensity": 7, "raman_active": false, "kinetic_energy": "O 69%, I 17%", "motion": "turns IO₃ groups"}, {"frequency_cm-1": 160, "symmetry": "Eg", "relative_intensity": null, "raman_active": true, "kinetic_energy": "O 72%, I 27%", "motion": "turns IO₃ groups"}, {"frequency_cm-1": 164, "symmetry": "Ag", "relative_intensity": null, "raman_active": true, "kinetic_energy": "O 83%, I 17%", "motion": "turns IO₃ groups"}, {"frequency_cm-1": 164, "symmetry": "Eu (⊥ c)", "relative_intensity": 1, "raman_active": false, "kinetic_energy": "O 78%", "motion": "turns IO₃ groups"}, {"frequency_cm-1": 176, "symmetry": "Au (∥ c)", "relative_intensity": 0, "raman_active": false, "kinetic_energy": "O 77%, I 19%", "motion": "turns IO₃ groups"}, {"frequency_cm-1": 194, "symmetry": "Eg", "relative_intensity": null, "raman_active": true, "kinetic_energy": "O 92%", "motion": "turns IO₃ groups"}, {"frequency_cm-1": 202, "symmetry": "Eu (⊥ c)", "relative_intensity": 0, "raman_active": false, "kinetic_energy": "O 91%", "motion": "turns IO₃ groups"}, {"frequency_cm-1": 230, "symmetry": "Ag", "relative_intensity": null, "raman_active": true, "kinetic_energy": "O 88%", "motion": "turns IO₃ groups"}, {"frequency_cm-1": 236, "symmetry": "Eg", "relative_intensity": null, "raman_active": true, "kinetic_energy": "O 83%, I 16%", "motion": "turns IO₃ groups"}, {"frequency_cm-1": 257, "symmetry": "Au (∥ c)", "relative_intensity": 0, "raman_active": false, "kinetic_energy": "O 66%, Zr 26%"}, {"frequency_cm-1": 271, "symmetry": "Eu (⊥ c)", "relative_intensity": 13, "raman_active": false, "kinetic_energy": "O 57%, Zr 35%"}, {"frequency_cm-1": 306, "symmetry": "Au (∥ c)", "relative_intensity": 2, "raman_active": false, "kinetic_energy": "O 91%", "motion": "bends IO₃ groups"}, {"frequency_cm-1": 309, "symmetry": "Eg", "relative_intensity": null, "raman_active": true, "kinetic_energy": "O 91%", "motion": "bends IO₃ groups"}, {"frequency_cm-1": 316, "symmetry": "Eu (⊥ c)", "relative_intensity": 5, "raman_active": false, "kinetic_energy": "O 88%", "motion": "bends IO₃ groups"}, {"frequency_cm-1": 328, "symmetry": "Ag", "relative_intensity": null, "raman_active": true, "kinetic_energy": "O 91%", "motion": "bends IO₃ groups"}, {"frequency_cm-1": 347, "symmetry": "Ag", "relative_intensity": null, "raman_active": true, "kinetic_energy": "O 81%, I 19%", "motion": "bends IO₃ groups"}, {"frequency_cm-1": 351, "symmetry": "Eg", "relative_intensity": null, "raman_active": true, "kinetic_energy": "O 89%", "motion": "bends IO₃ groups"}, {"frequency_cm-1": 353, "symmetry": "Eu (⊥ c)", "relative_intensity": 12, "raman_active": false, "kinetic_energy": "O 80%", "motion": "bends IO₃ groups"}, {"frequency_cm-1": 370, "symmetry": "Au (∥ c)", "relative_intensity": 7, "raman_active": false, "kinetic_energy": "O 86%", "motion": "bends IO₃ groups"}, {"frequency_cm-1": 391, "symmetry": "Eg", "relative_intensity": null, "raman_active": true, "kinetic_energy": "O 89%", "motion": "bends IO₃ groups"}, {"frequency_cm-1": 392, "symmetry": "Eu (⊥ c)", "relative_intensity": 2, "raman_active": false, "kinetic_energy": "O 77%", "motion": "bends IO₃ groups"}, {"frequency_cm-1": 406, "symmetry": "Au (∥ c)", "relative_intensity": 4, "raman_active": false, "kinetic_energy": "O 73%", "motion": "bends IO₃ groups"}, {"frequency_cm-1": 407, "symmetry": "Ag", "relative_intensity": null, "raman_active": true, "kinetic_energy": "O 95%", "motion": "bends IO₃ groups"}, {"frequency_cm-1": 667, "symmetry": "Eu (⊥ c)", "relative_intensity": 100, "raman_active": false, "kinetic_energy": "O 91%", "motion": "stretches I–O antisymmetrically"}, {"frequency_cm-1": 686, "symmetry": "Eg", "relative_intensity": null, "raman_active": true, "kinetic_energy": "O 93%", "motion": "stretches I–O antisymmetrically"}, {"frequency_cm-1": 688, "symmetry": "Au (∥ c)", "relative_intensity": 4, "raman_active": false, "kinetic_energy": "O 93%", "motion": "stretches I–O antisymmetrically"}, {"frequency_cm-1": 741, "symmetry": "Ag", "relative_intensity": null, "raman_active": true, "kinetic_energy": "O 89%", "motion": "stretches I–O"}, {"frequency_cm-1": 741, "symmetry": "Au (∥ c)", "relative_intensity": 45, "raman_active": false, "kinetic_energy": "O 89%", "motion": "stretches I–O antisymmetrically"}, {"frequency_cm-1": 770, "symmetry": "Eu (⊥ c)", "relative_intensity": 6, "raman_active": false, "kinetic_energy": "O 86%", "motion": "stretches I–O antisymmetrically"}, {"frequency_cm-1": 772, "symmetry": "Eg", "relative_intensity": null, "raman_active": true, "kinetic_energy": "O 88%", "motion": "stretches I–O antisymmetrically"}, {"frequency_cm-1": 781, "symmetry": "Ag", "relative_intensity": null, "raman_active": true, "kinetic_energy": "O 89%", "motion": "stretches I–O"}, {"frequency_cm-1": 804, "symmetry": "Eu (⊥ c)", "relative_intensity": 3, "raman_active": false, "kinetic_energy": "O 92%", "motion": "stretches I–O"}, {"frequency_cm-1": 818, "symmetry": "Au (∥ c)", "relative_intensity": 0, "raman_active": false, "kinetic_energy": "O 91%", "motion": "stretches I–O"}, {"frequency_cm-1": 830, "symmetry": "Eg", "relative_intensity": null, "raman_active": true, "kinetic_energy": "O 90%", "motion": "stretches I–O"}, {"frequency_cm-1": 866, "symmetry": "Ag", "relative_intensity": null, "raman_active": true, "kinetic_energy": "O 94%", "motion": "stretches I–O"}]}, "structure": {"cell": {"a": 11.858, "c": 11.83}, "sites": [["Cs", "6c", 0, 0, 0.3377], ["Zr", "3a", 0, 0, 0], ["I", "18f", 0.0187, 0.398, 0.7788], ["O", "18f", 0.0371, 0.1537, 0.1076], ["O", "18f", 0.0362, 0.5793, 0.3574], ["O", "18f", 0.0601, 0.5416, 0.1297]], "relaxed_in": "r²SCAN", "starting_structure": "a measured one from the Crystallography Open Database"}, "ground_state": {"method": "r²SCAN", "program": "dft", "energy_above_hull_meV_per_atom": 0, "magnetic_order": "none"}, "notes_on_the_results": {"notes": ["The Born charges, as means over directions and each element's atoms, are 1.42 for Cs, 6.43 for Zr, 4.03 for I and −1.86 for O. A line's dipole needn't follow from the mean Born charges, since their principal values run from 2.67 to 5.16 for I and from −4.65 to −0.91 for O."]}, "run_times": {"this_property": ["r²SCAN DFPT Γ-point phonons, permittivity and Born charges with their ground state (27 atoms, 3×3×3 k-mesh, further k-points of its own for the field's response): 82 s on 16 vCPUs (Intel Xeon)."]}}